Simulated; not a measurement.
{"material": "an amorphous solid of 75.0% PbO, 25.0% Ga₂O₃ by moles", "nominal_atomic_percent": {"Ga": 18.18, "O": 54.55, "Pb": 27.27}, "how_its_cells_were_made": "The learned potential PET-MAD-S 1.6 cooled 6 melts of about 99 atoms (starting temperature 3300 to 3900 K) at 73 to 85 K/ps, with its pressure corrected to DFT's, to 45% of their starting temperature, and then to 300 K in a few ps. VASP, in r²SCAN+rVV10 without spin, then relaxed each glass's atoms and volume at 0 K. Springs kept the hot anions from pairing. So fast a quench leaves more disorder than a real glass has, and the composition may really crystallise or unmix.", "cell": "Number 4 of 6. One cell's values scatter about the glass's.", "atoms_in_the_cell": {"Ga": 18, "O": 54, "Pb": 27}, "structure": {"method": "A learned potential's quench, last relaxed in r²SCAN+rVV10 by our DFT code.", "cubic_cell_side_angstrom": 12.16, "positions_angstrom": {"Ga": [[10.03, 1.31, 9.71], [7.63, 9.3, 4.67], [6.83, 11.47, 3.22], [11.24, 4.06, 4.86], [1.82, 2.57, 4.14], [2.2, 4.52, 1.61], [8.79, 8.05, 7.06], [9.99, 1.8, 0.63], [8.75, 5.12, 11.57], [9.46, 4.14, 8.34], [9.4, 7.72, 10.06], [7.58, 0.77, 0.23], [4.91, 8.22, 11.25], [7.29, 3.78, 1.74], [0.87, 9.2, 3.8], [11.14, 4.35, 1.7], [10.68, 7.16, 4.82], [3.09, 0.54, 6.43]], "O": [[3.2, 6.06, 1.24], [2.33, 10.23, 4.2], [11.02, 3.26, 3.17], [11.73, 2.03, 9.77], [11.99, 8.48, 5.18], [11.06, 7.43, 9.37], [4.18, 11.22, 6.14], [9.25, 0.86, 11.35], [7.62, 3.44, 3.64], [9.54, 5.03, 1.13], [9.65, 9.58, 10.29], [9.78, 4.48, 10.23], [6.85, 2.39, 6.21], [3.36, 0.09, 10.54], [1.5, 11.03, 0.94], [7.2, 11.55, 1.43], [10.35, 11.91, 8.79], [9.71, 9.63, 7.36], [8.64, 6.95, 11.5], [5.56, 3.05, 1.76], [8.32, 2.1, 1.33], [3.06, 1.39, 4.77], [1.54, 7.7, 2.98], [10.0, 6.78, 6.55], [6.96, 5.66, 2.32], [7.74, 4.79, 8.1], [6.31, 0.73, 11.14], [5.96, 9.7, 10.77], [9.66, 3.81, 5.79], [11.78, 10.37, 3.11], [5.26, 6.73, 10.21], [12.04, 5.72, 4.99], [9.75, 5.95, 3.75], [1.57, 0.45, 7.41], [5.96, 0.65, 4.09], [0.48, 2.89, 5.36], [5.79, 8.02, 0.75], [4.33, 1.38, 7.56], [11.3, 3.03, 0.33], [0.5, 5.31, 1.47], [2.39, 4.19, 3.44], [6.07, 9.73, 3.69], [7.24, 4.2, 12.0], [1.31, 1.43, 2.69], [8.07, 7.7, 8.74], [9.37, 8.63, 4.44], [11.27, 4.4, 8.04], [10.96, 0.47, 1.45], [7.19, 8.42, 6.2], [4.58, 2.94, 10.56], [9.0, 2.32, 8.55], [8.21, 11.07, 4.45], [3.19, 8.74, 11.55], [2.45, 3.17, 0.47]], "Pb": [[1.99, 6.16, 4.58], [8.0, 5.23, 5.04], [8.76, 6.96, 2.01], [12.01, 6.43, 7.61], [8.45, 10.78, 8.85], [6.19, 0.14, 6.35], [6.23, 6.58, 8.21], [5.31, 11.57, 9.66], [1.5, 7.42, 0.74], [8.62, 1.96, 4.96], [2.96, 2.03, 9.24], [5.08, 6.93, 2.46], [2.03, 10.51, 10.98], [4.45, 1.67, 0.26], [0.99, 1.51, 0.23], [10.49, 10.43, 5.22], [2.92, 11.83, 2.71], [4.14, 9.33, 5.17], [11.86, 1.52, 7.3], [11.98, 4.18, 10.3], [11.49, 9.77, 8.89], [7.5, 9.45, 0.19], [5.31, 2.84, 4.07], [6.71, 2.78, 8.48], [11.48, 0.92, 3.55], [5.04, 4.87, 11.67], [11.46, 10.49, 0.98]]}}, "density": {"method": "The volume that VASP's r²SCAN+rVV10 gave after the learned potential's quench.", "known_error": "It was 4% from the measured density (root mean square) in 45 oxide glasses and dense films.", "g_per_cm3": 7.12}, "thermal_conductivity": {"method": "Calculated by the harmonic theory of Allen and Feldman, in r²SCAN+rVV10 without spin, by our plane-wave PAW DFT code. That relaxed the cell's atoms again at its volume, to 0.003 eV/Å, and found its force constants by perturbation theory, at 500 eV and Γ. They were interpolated to 4×4×4 wavevectors, with the long-ranged forces of the Born charges. A mode's diffusivity sums its couplings to the others by the heat flux, and we gave that sum's delta function a Gaussian's standard deviation of 0.78 meV, which is four spacings of the lower half of the modes. The modes have Bose–Einstein statistics, and the structure is frozen at every temperature. Anharmonicity, the long free paths of sound waves, any electrons' heat and a film's interfaces are left out.", "known_error": "It usually reads low, and it failed its check on films. For about 55 bulk oxide glasses at room temperature, it gave a median 0.8 of the measured value, and 0.65 to 1.1 for eight in ten. About a quarter of those were measured as diffusivities, which we multiplied by our own heat capacities. For 19 oxide and nitride films the median was 0.8 too, but that range was 0.5 to 1.6, and it predicted the changes between one laboratory's films no better than assuming none. In–Zn and In–Ga–Zn oxides read 0.45 to 0.75, and no oxide of Hf or Zr could be checked. Other temperatures are nearly unchecked, and the cold values can be much lower still, as Si₃N₄'s was at 100 K.", "cautions": ["Some of these results are doubtful; see the notes after them."], "at_300_k_w_per_m_k": 0.37, "along_x_y_and_z_at_300_k_w_per_m_k": [0.334, 0.371, 0.405], "by_temperature_w_per_m_k": {"100 K": 0.236, "150 K": 0.289, "200 K": 0.327, "250 K": 0.352, "300 K": 0.37, "400 K": 0.391, "500 K": 0.403, "600 K": 0.41}, "notes_on_the_results": {"cautions": ["In this cell, some interpolated modes away from Γ are imaginary, and are left out.", "In this cell, halving or doubling the Gaussian changes the value at 100 K by 14%."]}}, "dielectric_response": {"method": "Perturbation theory in r²SCAN+rVV10 by our DFT code, on a shifted 2×2×2 mesh, with the ions' part from the harmonic modes at Γ. One soft mode can dominate that part in a cell.", "known_error": "These weren't themselves checked against measurements. In 356 oxide cells both constants were a median 2% above those of a method in VASP, whose static constant erred by about 25% against measured oxides. That one was 1.6 to 1.8 times too high for five of nine films with much La or Zr, and only 0.4 to 0.6 of the four highest measured constants, those of Nb₂O₅, SrTa₂O₆, LaLuO₃ and a bismuth borate.", "electronic_dielectric_constant": 4.52, "static_dielectric_constant": 16.8, "mean_born_charges_e": {"Ga": 2.87, "O": -2.33, "Pb": 2.74}}, "run_times": ["r²SCAN+rVV10 relaxation, perturbation theory with a field and Allen–Feldman sums in our DFT code (99 atoms): 1,115 s on 16 vCPUs (AMD EPYC)."]}